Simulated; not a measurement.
{"material": "C49-TiSi₂ on Ga₂AsSb(001)", "family": "semiconductors under one contact", "design": {"semiconductor": "Ga2AsSb", "face": "(001)", "contact": "C49-TiSi2"}, "name": "C49-TiSi₂ on Ga₂AsSb(001)", "semiconductor": "Ga2AsSb", "semiconductor_face": "(001)", "contact": "C49-TiSi2", "contact_structure": "C49", "contact_space_group": "Cmcm", "spin": "none, so any magnetic order is left out", "terminating_element": null, "segregated_element": null, "method": "Periodic cells of alternating semiconductor and contact, each with two interfaces and its own orientation of the contact, which takes the strain. The learned potential PET-MAD chose each cell's endings and arrangement. Our DFT code then relaxed all but the semiconductor's middle in r²SCAN (PAW, 480 eV). A barrier joins r²SCAN's Fermi level to the bulk's HSE06 band edges through the electrostatic potential in that middle, with spin–orbit coupling in the valence edge. It and the interface energy are means of the cell's two interfaces. The interface energy is against the bulk semiconductor and the strained contact, whose strain energy is the learned potential's, at the chemical potentials given, which are in the middle of any range that is left free, and against the pure element for any added atoms. That with no reservoir has each cell at the potentials that favour it least, of those that the two crystals allow with the difference between the two mixed elements held as given. A relaxation has settled once its forces are under 0.12 eV/Å and the next step promises under 0.03 eV, or once they are under 0.35 eV/Å and two steps have gained under 0.03 eV.", "check_against_measurements": {"summary": "The calculated electron barriers were compared with 84 published values, for cleanly laid metals and a few silicides on 16 semiconductors, and their difference between two semiconductors under one contact was 0.42 eV off (root mean square), or 0.38 eV without two partly finished cases. Diamond, SiC, GaN and ZnO were then set aside, as their barriers had been 0.6 to 1.2 eV off in separate checks of changing the contact, and on the other eleven it was 0.30 eV off, against 0.58 eV for predicting none, with barriers that were 0.16 eV too low on average, and nearly 0.4 eV on ZnS, ZnTe and CdTe. The difference between two contacts on one III–V crystal was worse than predicting none, and so was that between two nitrides or other such compounds on Si or Ge. On Ge, counting a later comparison, six of the seven contacts that were calculated under 0.35 eV measure 0.49 to 0.60. The ordered alloys, InAs, GaSb, AlSb, AlP, BP, BAs, BeTe, CdSe, the polar faces of CdS, compound contacts on any of these but Si and Ge, hole barriers, interface energies and the effect of changing the face are unchecked.", "properties": {"electron barrier": {"bar": "missed, with an error in a change of 0.42 eV, against a bar of 0.40 and 1.50 for predicting no change, once two partly finished cases are counted", "least_change_taken_as_resolved": "0.45 eV"}}, "failed": {"a barrier's change between two contacts on one III–V crystal": "an error in a change of 0.22 eV, against a bar of 0.40 and 0.17 for predicting no change", "a barrier's change between two nitrides or other such compounds on Si or Ge": "an error in a change of 0.36 eV, against a bar of 0.40 and 0.26 for predicting no change"}}, "notes": ["arsenic's chemical potential is against its layers as r²SCAN relaxed them, which lie much further apart than in grey arsenic", "every interface is clean and at 0 K; the search lets the outer 3 to 4 Å of each crystal mix, which for a reactive metal can take up most or all of the contact, as that may be only 11 Å thick", "the search is short and can miss the lowest arrangement, and the barriers have no image lowering or band bending", "the k-mesh is shifted to leave out the zone's centre, so states at a band's very edge aren't sampled; a negative barrier means that the Fermi level lies in the band, and its size is rough", "VASP supplied the band edges' small steps from the k-mesh to the true extrema, and the spin–orbit shift", "the two mixed elements' chemical potentials differ as the energies of formation of GaAs and GaSb do, or as nearly as the contact allows", "Ga₂AsSb is an ordered crystal, which stands for the alloy with equal parts", "a parent compound's calculated gap is 0.2 to 0.4 eV too narrow, so this crystal's is probably narrower than the real alloy's"], "caution": "Some of these results are doubtful; see the notes after them.", "electron_barrier_eV": 0.14, "hole_barrier_eV": 0.27, "hse06_band_gap_eV": 0.41, "interface_energy_J_per_m2": 0.59, "interface_energy_with_no_reservoir_J_per_m2": 1.29, "values_are": "means over the cells", "cells_without_a_result": 0, "barrier_standard_error_eV": 0.21, "barrier_standard_error_is": "from the difference between a cell's two interfaces", "chemical_potentials_against_the_elements_eV": {"Ga": -0.2, "As": -0.63, "Sb": -0.2, "Ti": -0.83, "Si": -0.41}, "cells": [{"contact_face": "(010)", "contact_strains_percent": [5.9, 4.8], "area_angstrom2": 69.7, "formula": "As20Ga32Sb18Si50Ti31", "electron_barrier_eV": 0.14, "hole_barrier_eV": 0.27, "interface_energy_J_per_m2": 0.59, "rough_electron_barriers_at_the_semiconductors_upper_and_lower_faces_from_the_field_in_its_middle_eV": [-0.07, 0.35], "depth_of_the_deepest_atom_whose_bonding_differs_from_the_bulks_angstrom": 4.2, "k_mesh": [4, 4, 1], "largest_force_eV_per_angstrom": 0.058, "relaxation_settled": true, "thickest_mixed_layer_angstrom": 1.8, "contact_atoms": 81, "contact_atoms_over_3.6_angstrom_from_the_semiconductors": 50, "structure_from_the_learned_potential": {"lattice_angstrom": [[8.351, 0.0, 0.0], [0.0, 8.351, 0.0], [-1.718, 1.194, 43.733]], "species": ["Si", "Si", "Si", "Si", "Si", "Si", "Si", "Si", "Si", "Si", "Ti", "Ti", "Ti", "Ti", "Ti", "As", "As", "As", "Sb", "As", "Ga", "Ga", "Ga", "Ga", "Sb", "Sb", "Sb", "Sb", "Ga", "Ga", "Ga", "Ga", "As", "As", "As", "As", "Ga", "Ga", "Ga", "Ga", "Sb", "Sb", "Sb", "Sb", "Ga", "Ga", "Ga", "Ga", "As", "As", "As", "As", "Ga", "Ga", "Ga", "Ga", "Sb", "Sb", "Sb", "Sb", "Ga", "Ga", "Ga", "Ga", "As", "As", "As", "As", "Ga", "Ga", "Ga", "Ga", "Sb", "Sb", "Sb", "Sb", "Ga", "Ga", "Ga", "Ga", "Ti", "As", "Sb", "As", "As", "As", "Ti", "Ti", "Ti", "Ti", "Ti", "Si", "Si", "Si", "Si", "Si", "Si", "Si", "Si", "Si", "Si", "Ti", "Ti", "Ti", "Ti", "Ti", "Si", "Si", "Si", "Si", "Si", "Si", "Si", "Si", "Si", "Si", "Ti", "Ti", "Ti", "Ti", "Ti", "Si", "Si", "Si", "Si", "Si", "Si", "Si", "Si", "Si", "Si", "Ti", "Ti", "Ti", "Ti", "Ti", "Si", "Si", "Si", "Si", "Si", "Si", "Si", "Si", "Si", "Si", "Ti", "Ti", "Ti", "Ti", "Ti"], "cartesian_positions_angstrom": [[7.712, 4.842, -16.621], [1.051, 1.507, -16.621], [1.86, 4.03, -16.623], [2.691, 6.526, -16.608], [0.213, 7.356, -16.594], [4.388, 3.204, -16.584], [6.048, 8.202, -16.583], [5.201, 5.69, -16.582], [3.547, 0.674, -16.562], [6.888, 2.348, -16.54], [1.002, 5.632, -14.664], [2.665, 2.418, -14.65], [4.34, 7.284, -14.634], [7.819, 0.662, -14.636], [6.085, 4.1, -14.576], [0.282, 3.183, -13.882], [6.857, 6.546, -13.834], [3.397, 4.872, -13.763], [5.243, 1.486, -13.672], [1.88, 8.2, -13.578], [1.886, 1.991, -12.028], [2.288, 6.3, -11.937], [6.365, 5.492, -11.68], [6.109, 2.934, -11.6], [8.243, 2.042, -10.29], [0.156, 6.13, -10.298], [3.964, 2.209, -10.25], [4.3, 6.348, -10.251], [8.329, 8.276, -8.732], [0.078, 4.103, -8.65], [4.215, 0.104, -8.684], [4.1, 4.259, -8.636], [6.281, 8.352, -7.291], [6.268, 4.178, -7.326], [2.086, 0.004, -7.332], [2.084, 4.184, -7.207], [6.262, 6.25, -5.922], [6.268, 2.106, -5.922], [2.083, 6.299, -5.9], [2.089, 2.066, -5.903], [8.351, 6.264, -4.326], [0.0, 2.088, -4.326], [4.176, 6.264, -4.326], [4.176, 2.088, -4.326], [0.0, 0.0, -2.748], [0.0, 4.176, -2.748], [4.176, 0.0, -2.748], [4.176, 4.176, -2.748], [6.264, 8.351, -1.374], [6.264, 4.176, -1.374], [2.088, 0.0, -1.374], [2.088, 4.176, -1.374], [6.264, 6.264, 0.0], [6.264, 2.088, 0.0], [2.088, 6.264, 0.0], [2.088, 2.088, 0.0], [8.351, 6.264, 1.579], [0.0, 2.088, 1.579], [4.176, 6.264, 1.579], [4.176, 2.088, 1.579], [0.0, 0.0, 3.158], [0.0, 4.176, 3.158], [4.176, 0.0, 3.158], [4.176, 4.176, 3.158], [6.264, 8.351, 4.531], [6.264, 4.176, 4.531], [2.088, 0.0, 4.531], [2.088, 4.176, 4.531], [6.28, 6.292, 5.907], [6.215, 2.06, 5.902], [2.058, 6.255, 5.875], [2.01, 2.108, 5.935], [4.143, 6.125, 7.456], [4.122, 1.949, 7.495], [8.277, 2.053, 7.518], [0.04, 6.361, 7.618], [5.151, 3.73, 9.115], [7.933, 4.122, 9.114], [4.402, -0.049, 9.222], [0.368, 0.117, 9.347], [6.044, 6.126, 9.364], [2.56, 0.115, 10.944], [6.032, 1.822, 10.963], [4.368, 5.171, 11.107], [1.005, 3.599, 11.107], [7.641, 6.926, 11.204], [5.129, 7.665, 11.936], [3.428, 2.701, 11.951], [6.925, 4.405, 11.982], [0.207, 1.062, 11.983], [1.808, 6.036, 11.999], [4.324, 1.029, 13.876], [7.664, 2.717, 13.915], [6.01, 6.045, 13.912], [5.165, 3.526, 13.911], [2.663, 4.373, 13.921], [1.0, 7.722, 13.931], [6.83, 0.206, 13.934], [3.486, 6.865, 13.933], [1.832, 1.87, 13.951], [0.162, 5.224, 13.966], [5.992, 1.866, 15.878], [0.996, 3.537, 15.891], [7.666, 6.894, 15.889], [4.335, 5.204, 15.881], [2.665, 0.193, 15.89], [0.152, 1.038, 16.459], [3.498, 2.704, 16.455], [1.824, 6.046, 16.465], [6.836, 4.376, 16.455], [5.163, 7.715, 16.454], [7.669, 2.706, 17.995], [2.664, 4.374, 17.994], [0.989, 7.718, 17.997], [6.001, 6.046, 17.993], [4.332, 1.034, 17.993], [1.826, 1.871, 18.57], [5.167, 3.54, 18.57], [3.497, 6.882, 18.571], [0.154, 5.211, 18.57], [6.834, 0.202, 18.572], [0.99, 3.544, 20.508], [4.329, 5.214, 20.508], [2.66, 0.204, 20.509], [7.67, 6.885, 20.508], [6.0, 1.874, 20.51], [0.153, 1.037, 20.56], [3.494, 2.707, 20.559], [1.823, 6.048, 20.559], [6.833, 4.377, 20.559], [5.163, 7.718, 20.56], [7.671, 2.705, 22.495], [2.663, 4.373, 22.495], [0.991, 7.716, 22.494], [5.998, 6.046, 22.495], [4.33, 1.037, 22.499], [1.829, 1.874, 23.082], [5.162, 3.54, 23.083], [3.495, 6.884, 23.08], [0.155, 5.21, 23.071], [6.832, 0.202, 23.077], [0.993, 3.544, 24.617], [4.33, 5.212, 24.618], [2.663, 0.204, 24.62], [7.668, 6.877, 24.606], [5.999, 1.87, 24.62], [3.496, 2.715, 25.208], [6.833, 4.369, 25.172], [5.162, 7.718, 25.185], [1.826, 6.052, 25.168], [0.16, 1.032, 25.162]]}, "structure_relaxed_in_r2scan": {"lattice_angstrom": [[8.351, 0.0, 0.0], [0.0, 8.351, 0.0], [-1.726, 1.197, 43.723]], "species": ["Si", "Si", "Si", "Si", "Si", "Si", "Si", "Si", "Si", "Si", "Ti", "Ti", "Ti", "Ti", "Ti", "As", "As", "As", "Sb", "As", "Ga", "Ga", "Ga", "Ga", "Sb", "Sb", "Sb", "Sb", "Ga", "Ga", "Ga", "Ga", "As", "As", "As", "As", "Ga", "Ga", "Ga", "Ga", "Sb", "Sb", "Sb", "Sb", "Ga", "Ga", "Ga", "Ga", "As", "As", "As", "As", "Ga", "Ga", "Ga", "Ga", "Sb", "Sb", "Sb", "Sb", "Ga", "Ga", "Ga", "Ga", "As", "As", "As", "As", "Ga", "Ga", "Ga", "Ga", "Sb", "Sb", "Sb", "Sb", "Ga", "Ga", "Ga", "Ga", "Ti", "As", "Sb", "As", "As", "As", "Ti", "Ti", "Ti", "Ti", "Ti", "Si", "Si", "Si", "Si", "Si", "Si", "Si", "Si", "Si", "Si", "Ti", "Ti", "Ti", "Ti", "Ti", "Si", "Si", "Si", "Si", "Si", "Si", "Si", "Si", "Si", "Si", "Ti", "Ti", "Ti", "Ti", "Ti", "Si", "Si", "Si", "Si", "Si", "Si", "Si", "Si", "Si", "Si", "Ti", "Ti", "Ti", "Ti", "Ti", "Si", "Si", "Si", "Si", "Si", "Si", "Si", "Si", "Si", "Si", "Ti", "Ti", "Ti", "Ti", "Ti"], "cartesian_positions_angstrom": [[7.723, 4.844, -16.614], [1.056, 1.5, -16.614], [1.863, 4.032, -16.631], [2.699, 6.526, -16.614], [0.219, 7.358, -16.608], [4.398, 3.204, -16.559], [6.063, 8.196, -16.591], [5.205, 5.69, -16.592], [3.546, 0.67, -16.565], [6.892, 2.337, -16.551], [1.021, 5.638, -14.702], [2.653, 2.45, -14.665], [4.36, 7.298, -14.664], [7.798, 0.627, -14.672], [6.098, 4.12, -14.575], [0.3, 3.172, -13.897], [6.848, 6.536, -13.828], [3.376, 4.907, -13.762], [5.256, 1.497, -13.694], [1.897, 8.21, -13.557], [1.884, 1.957, -11.994], [2.281, 6.312, -11.918], [6.374, 5.515, -11.678], [6.114, 2.963, -11.628], [8.222, 2.03, -10.291], [0.162, 6.123, -10.278], [3.974, 2.205, -10.257], [4.302, 6.348, -10.25], [8.317, 8.272, -8.731], [0.095, 4.088, -8.646], [4.222, 0.096, -8.688], [4.075, 4.262, -8.641], [6.278, 8.349, -7.28], [6.264, 4.173, -7.348], [2.084, 0.002, -7.342], [2.083, 4.179, -7.189], [6.262, 6.238, -5.928], [6.269, 2.11, -5.927], [2.08, 6.304, -5.902], [2.091, 2.054, -5.903], [8.351, 6.264, -4.326], [0.0, 2.088, -4.326], [4.176, 6.264, -4.326], [4.176, 2.088, -4.326], [0.0, 0.0, -2.748], [0.0, 4.176, -2.748], [4.176, 0.0, -2.748], [4.176, 4.176, -2.748], [6.264, 8.351, -1.374], [6.264, 4.176, -1.374], [2.088, 0.0, -1.374], [2.088, 4.176, -1.374], [6.264, 6.264, 0.0], [6.264, 2.088, 0.0], [2.088, 6.264, 0.0], [2.088, 2.088, 0.0], [8.351, 6.264, 1.579], [0.0, 2.088, 1.579], [4.176, 6.264, 1.579], [4.176, 2.088, 1.579], [0.0, 0.0, 3.158], [0.0, 4.176, 3.158], [4.176, 0.0, 3.158], [4.176, 4.176, 3.158], [6.264, 8.351, 4.531], [6.264, 4.176, 4.531], [2.088, 0.0, 4.531], [2.088, 4.176, 4.531], [6.269, 6.301, 5.913], [6.235, 2.051, 5.915], [2.07, 6.251, 5.868], [2.043, 2.11, 5.936], [4.151, 6.131, 7.449], [4.151, 1.933, 7.522], [8.313, 2.062, 7.525], [0.043, 6.325, 7.591], [5.143, 3.755, 9.104], [7.91, 4.097, 9.144], [4.396, -0.06, 9.27], [0.376, 0.079, 9.3], [6.058, 6.118, 9.406], [2.477, 0.1, 10.898], [6.007, 1.822, 10.986], [4.396, 5.153, 11.131], [0.978, 3.606, 11.135], [7.627, 6.956, 11.198], [5.138, 7.65, 11.972], [3.421, 2.74, 11.974], [6.936, 4.41, 12.024], [0.18, 1.056, 12.022], [1.777, 6.043, 12.023], [4.304, 1.033, 13.886], [7.665, 2.714, 13.943], [6.005, 6.048, 13.935], [5.171, 3.536, 13.914], [2.654, 4.386, 13.938], [0.989, 7.729, 13.95], [6.824, 0.194, 13.94], [3.479, 6.873, 13.926], [1.823, 1.883, 13.947], [0.156, 5.227, 13.977], [5.985, 1.867, 15.903], [1.0, 3.545, 15.935], [7.664, 6.888, 15.933], [4.328, 5.213, 15.92], [2.654, 0.205, 15.921], [0.148, 1.039, 16.455], [3.497, 2.71, 16.449], [1.824, 6.054, 16.458], [6.831, 4.373, 16.453], [5.16, 7.717, 16.454], [7.668, 2.708, 18.016], [2.661, 4.379, 18.011], [0.989, 7.721, 18.016], [5.995, 6.045, 18.012], [4.326, 1.038, 18.009], [1.822, 1.872, 18.576], [5.163, 3.536, 18.574], [3.495, 6.885, 18.576], [0.151, 5.215, 18.576], [6.833, 0.204, 18.574], [0.991, 3.542, 20.532], [4.329, 5.213, 20.529], [2.658, 0.202, 20.532], [7.668, 6.884, 20.531], [5.999, 1.872, 20.53], [0.154, 1.036, 20.539], [3.493, 2.708, 20.54], [1.824, 6.049, 20.539], [6.832, 4.376, 20.539], [5.164, 7.718, 20.539], [7.666, 2.705, 22.493], [2.659, 4.38, 22.49], [0.991, 7.72, 22.493], [5.998, 6.046, 22.487], [4.33, 1.038, 22.497], [1.828, 1.876, 23.066], [5.161, 3.538, 23.057], [3.496, 6.886, 23.058], [0.153, 5.21, 23.053], [6.833, 0.203, 23.058], [0.989, 3.547, 24.623], [4.331, 5.209, 24.612], [2.662, 0.206, 24.626], [7.673, 6.881, 24.611], [5.993, 1.869, 24.624], [3.492, 2.718, 25.173], [6.824, 4.375, 25.14], [5.164, 7.705, 25.14], [1.838, 6.047, 25.138], [0.157, 1.039, 25.132]]}}], "notes_on_the_results": {"notes": ["in cell 1 the two interfaces together are rich in the semiconductor's anions, as the search could choose among a face's endings and add atoms; a real contact with fewer to draw on could have another barrier", "at electron barriers under 0.19 eV the Fermi level is inside r²SCAN's own conduction band, whose electrons may hold the barrier up", "in its cell the two crystals have mixed, so the interface isn't abrupt: the barrier there is that of the mixed layer found, and not of the contact's own crystal and face, and the interface energy includes the heat of that reaction, as far as this thin cell and short search let it go", "the search could add or remove atoms at the chemical potentials given, as if from a reservoir, and the interface energy includes what that gained; had the two crystals been their only source, with pure elements left over or the alloy's proportions shifted, the same cells would give 1.29 J/m², or less if those elements reacted in turn", "along (001) this ordered alloy is a stack of pure planes, and the search tried only three of each face's four endings, so which parent compound's layer meets the contact, and a surplus of up to a plane, may come from that limit or from only a slight preference"]}, "run_times": ["structure search with the learned potential PET-MAD (151 atoms): 977 s on 16 vCPUs (AMD EPYC).", "r²SCAN relaxation in our DFT code (151 atoms): 138 s on 16 vCPUs (AMD EPYC).", "r²SCAN single point in our DFT code (151 atoms): 1,286 s on 16 vCPUs (AMD EPYC)."]}